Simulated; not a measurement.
{"formula": "Li3YBi2S6", "space_group": "C2/m", "property": "spin–orbit splittings at the band edges", "method": {"name": "r²SCAN with spin–orbit coupling", "program": "dft", "known_error": "In our tests on 11 semiconductors with no atom heavier than tellurium, r²SCAN's split-off energies were typically 5% under the measured ones (in Carrier and Wei, arXiv:cond-mat/0403409), while its gaps are usually too narrow, and its spin splittings have had only one test against measurement (Sakano et al., arXiv:1205.3005)."}, "notes": ["The bands, and so the gap, were made self-consistent with spin–orbit coupling, with no atom moved.", "The crystal has an inversion, which with time reversal keeps every level twofold, so no band's spins are split.", "Coordinates of k are in the reciprocal axes of the conventional cell.", "The remaining notes are on the crystal's structure and ground state.", "Without spin–orbit coupling, the gap in r²SCAN of a compound of Pb, Bi or Po can be far wider than the real one, as it is in PbTe and Bi₂Te₃.", "With spin–orbit coupling a gap in r²SCAN is usually too narrow, so it needn't be nearer the real one than the gap without."], "structure": {"cell": {"a": 6.849, "b": 11.874, "c": 6.661, "beta": 110.05}, "sites": [["Li", "2a", 0, 0, 0], ["Li", "4g", 0, 0.324, 0], ["Y", "2d", 0, 0.5, 0.5], ["Bi", "4h", 0, 0.1656, 0.5], ["S", "4i", 0.2584, 0, 0.7556], ["S", "8j", 0.249, 0.337, 0.7572]], "relaxed_in": "r²SCAN", "starting_structure": "a calculated one from the Alexandria database"}, "values": {"r²SCAN_gap_without_the_coupling_eV": 2.32, "r²SCAN_gap_with_the_coupling_eV": 1.68, "valence_top_at": "zone-boundary point k = (0, 1, 0)", "conduction_bottom_at": "near k = (0, 0, 0.17)", "valence_spin_splitting_meV": 0, "valence_spin_splitting_coefficient_α_eV_Å": 0, "conduction_spin_splitting_meV": 0, "conduction_spin_splitting_coefficient_α_eV_Å": 0}, "ground_state": {"method": "r²SCAN", "program": "dft", "energy_above_hull_meV_per_atom": 2, "magnetic_order": "none"}, "notes_on_the_results": {"notes": ["Without the coupling, the conduction edge at Γ has three levels within 913 meV. With it, the second pair of levels there lies 958 meV higher than the first, and the third 1.38 eV higher. The closest fit to one threefold level has a split-off energy of 856 meV. That doesn't count as a value, since levels so far apart may be unrelated, and fit by chance.", "Without the coupling, the valence edge isn't a threefold level that lies clear of the other bands, so it gets no split-off energy."]}, "run_times": {"this_property": ["r²SCAN+SOC single point with band energies (12 atoms, 36 k-points, with a search for the band edges over many further k-points): 7 s on 16 vCPUs (AMD EPYC)."]}}